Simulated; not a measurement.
{"formula": "Rb2ScPaS4", "space_group": "P2/m", "property": "relaxed structure and formation energy", "method": {"name": "r²SCAN+rVV10", "program": "dft", "known_error": "On compounds of Pa to Cm in our tests, with or without rVV10, it missed over 50 measured formation enthalpies by 0.07 to 0.08 eV per atom and 147 volumes by 2.2% on average. Its competing phases and elements may have used any of our builds. Put on one zero, their energies agreed within 0.13 meV per atom in nine of ten, but about one magnetic run in fifty ended in another state."}, "notes": ["A learned potential took the relaxation's first steps, and DFT finished it. No distortion of lower symmetry was looked for, except any that an order of spins or orbitals brings, so the crystal may be unstable against one.", "The values with spin–orbit coupling rest on a further run, with no atom moved and the spins started along c. All the others leave it out. With Pa to Cm we haven't tested the coupling's effect on the formation energy against measurement, and it can differ much between functionals and between programs.", "The hull is built from a list of measured and predicted phases of these elements, in the same method. Most of those were relaxed by a learned potential and then loosely by DFT, which in a few left the potential's cell as it was.", "In our tests the cohesive energies of 22 transition metals missed by 0.4 eV per atom on average, and a compound carries its elements' errors in proportion.", "In our tests the cohesive energies of Th to Cm missed by up to 1 eV per atom.", "The states at the Fermi level are averaged over about 0.1 eV.", "A label such as Rb1 counts that element's sites, in the structure's order.", "The formation energy is relative to bcc Rb, hcp Sc (ferromagnetic in r²SCAN+rVV10, unlike the real metal; the moments lower that metal by about 40 meV per Sc atom), tetragonal Pa and orthorhombic S₈.", "Our list of phases has no other structure of this formula, so none was compared.", "Few compounds of Pa have been made, so a missing competing phase is likelier than usual.", "A partly filled 5f shell has several states in r²SCAN, and a calculation can end in one that is up to 0.1 eV per atom above the lowest, with another gap and another ranking of the magnetic orders.", "The moments on protactinium are the spins alone, without the orbital moment, which opposes the spin and is usually as large or larger. The real moments on protactinium, and their order, may be quite different, or they may vanish.", "Protactinium has no stable isotope, so this crystal is radioactive.", "r²SCAN puts the filled 5f levels of protactinium too high and the empty ones too low, which can close a gap.", "r²SCAN+rVV10 can give a metal moments that are too large, or that the real one lacks, and can choose the wrong order."], "structure": {"cell": {"a": 6.854, "b": 3.911, "c": 7.98, "beta": 106.12}, "sites": [["Rb", "1a", 0, 0, 0], ["Rb", "1e", 0.5, 0.5, 0], ["Sc", "1f", 0, 0.5, 0.5], ["Pa", "1g", 0.5, 0, 0.5], ["S", "2m", 0.2192, 0, 0.6884], ["S", "2n", 0.2541, 0.5, 0.3028]], "relaxed_in": "r²SCAN+rVV10", "before_relaxation": {"source": "a calculated one from the Alexandria database", "space_group": "P2/m", "cell": {"a": 6.858, "b": 3.966, "c": 8.057, "beta": 106.34}, "sites": [["Rb", "1a", 0, 0, 0], ["Rb", "1e", 0.5, 0.5, 0], ["Sc", "1f", 0, 0.5, 0.5], ["Pa", "1g", 0.5, 0, 0.5], ["S", "2m", 0.2217, 0, 0.687], ["S", "2n", 0.2582, 0.5, 0.3057]]}}, "values": {"formation_energy_eV_per_atom": -1.851, "energy_above_hull_meV_per_atom": 43, "cohesive_energy_eV_per_atom": 4.98, "band_gap_eV": 0.0, "states_at_fermi_level_per_eV_per_atom": 0.44, "unenhanced_sommerfeld_coefficient_mJ_per_K2_per_mol_of_atoms": 1.04, "density_g_per_cm3": 4.65, "volume_Å3_per_atom": 25.69, "magnetic_order": "antiferromagnetic", "kind_of_order_is_decided_in_this_method": true, "net_moment_μB_per_formula_unit": 0.0, "formation_energy_with_spin_orbit_eV_per_atom": -1.851, "band_gap_with_spin_orbit_eV": 0.0, "states_at_fermi_level_with_spin_orbit_per_eV_per_atom": 0.45, "dimensions_of_bonding": 3, "is_polar": false, "nearest_neighbours_Å": {"Sc–S": 2.65, "Pa–S": 2.75, "Rb–S": 3.22}, "neighbours": {"Rb1": "6 S (4 at 3.22 and 2 at 3.24 Å)", "Rb2": "6 S (2 at 3.31 and 4 at 3.32 Å)", "Sc": "6 S (2 at 2.65 and 4 at 2.66 Å) [ScS₆ octahedron, angles 85 to 95°]", "Pa": "6 S (2 at 2.75 and 4 at 2.77 Å) [PaS₆ octahedron, angles 84 to 96°]", "S1": "2 Sc at 2.66 Å, 1 Pa at 2.75 Å and 3 Rb (1 at 3.24 and 2 at 3.32 Å)", "S2": "1 Sc at 2.65 Å, 2 Pa at 2.77 Å and 3 Rb (2 at 3.22 and 1 at 3.31 Å)"}, "shortest_distances_of_other_pairs_Å": {"Rb–Rb": 3.91, "Sc–Sc": 3.91, "Pa–Pa": 3.91, "Sc–Pa": 3.95}, "lowest_mixture_of_other_formulas": [{"formula": "RbScS2", "space_group": "R-3m", "share_of_atoms": 0.5, "formation_energy_eV_per_atom": -2.024}, {"formula": "Rb2PaS3", "space_group": "C2/m", "share_of_atoms": 0.375, "formation_energy_eV_per_atom": -1.767, "structure_is_from": "Alexandria"}, {"formula": "PaS", "space_group": "Fm-3m", "share_of_atoms": 0.125, "formation_energy_eV_per_atom": -1.753, "structure_is_by_analogy": true}], "energy_above_that_mixture_meV_per_atom": 43}, "notes_on_the_results": {"notes": ["Through its 6 S, Sc shares edges with 2 Sc and 4 Pa. Through its 6 S, Pa shares edges with 4 Sc and 2 Pa. That count leaves out Rb."]}, "run_times": {"relaxation_and_ground_state": ["The learned potential PET-MAD, first guess at the structure, which DFT may not use (8 atoms): 14 s on 4 vCPUs (AMD EPYC).", "r²SCAN+rVV10 single point, 2 runs (8 atoms): 12 s (48 k-points, spin-polarised) and 13 s (160 k-points, light settings) on 4 vCPUs (Intel Xeon).", "r²SCAN+rVV10 single point, 16 runs (spin-polarised): from 10 s (8 atoms, 160 k-points, light settings) to 56 s (32 atoms, 50 k-points, light settings) on 16 vCPUs (Intel Xeon), summing to 5.9 min.", "r²SCAN+rVV10 relaxation (8 atoms, 200 k-points, spin-polarised, 5 steps): 31 s on 16 vCPUs (Intel Xeon).", "r²SCAN+rVV10 single point with band energies (16 atoms, 240 k-points, bands at 178 k-points, spin-polarised): 76 s on 16 vCPUs (Intel Xeon).", "r²SCAN+rVV10 single point with density of states (16 atoms, 70 k-points, 560-point k-mesh for the density of states, spin-polarised): 34 s on 16 vCPUs (Intel Xeon).", "r²SCAN+rVV10+SOC single point with density of states (16 atoms, 70 k-points, 560-point k-mesh for the density of states): 3.2 min on 16 vCPUs (Intel Xeon).", "Together these used 3.1 vCPU-hours."]}}